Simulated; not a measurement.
{"material": "amorphous SiO₂/largely crystalline HfO₂ with an oxide layer of 75% Nb and 25% Dy", "family": "dipole layers between amorphous silica and largely crystalline hafnia", "design": {"dopant": "Dy", "codopant": "Nb", "share": 75}, "added_cations_1e14_per_cm2": {"Dy": 1.81, "Nb": 5.44}, "method": "Learned potentials made this structure. NEP89 quenched the two films, and PET-MAD relaxed them, and then, with every mass set to 25 u, melted the middle of the stack at 5000 K, held it at 3200 K for 4.5 ps, cooled it to 1400 K in 9 ps and then to 100 K, and relaxed it. r²SCAN in our DFT code at 500 eV (PAW, Γ point, dipole correction) then relaxed it for up to 12 steps, towards 0.12 eV/Å. Atoms tagged 0 stayed where the potentials put them, and those tagged 2 moved as one body. The undoped stacks' and crystalline oxides' values were calculated beforehand in our DFT code, with the same PAW files. A threshold shift is the vacuum step of a blank, which is the same stack with a layer of HfO₂, less this stack's. The learned potential is poor for open 4f shells, so it melted Y in place of Dy, and only the DFT relaxation tells the two apart. There Dy is trivalent, with its 4f electrons held in the core, so their levels are left out of the gap.", "check_against_measurements": "This method missed its check: for six elements, differences between mean shifts were 0.32 V off, where 0.25 was allowed and predicting no change gives 0.44. That supports a large change's direction, and not its size. The other quantities are unchecked. Measured with Dy alone, in other stacks: about −0.25 V from a 1 nm cap, of which an unknown share reached the interface (Van Elshocht et al., Journal of Vacuum Science and Technology B 27, 209, 2009). No measured shift was compared for Nb.", "limits": "There is no silicon channel, gate metal or fixed charge, and the layer was put at the interface by hand. The potentials have no explicit long-range electrostatics. PET-MAD's energies favour large dipoles more than r²SCAN's do, so it probably exaggerates differences between layers. The slab's free faces can set its gap. The melt's height is fixed by an assumed volume for each oxide, which the added thickness mostly repeats.", "note": "This is one small glass. Its step scatters from glass to glass by 0.6 to 1.2 V, depending on the layer, so only the mean of many is a prediction. A state's shares are as our DFT code divides it among the atoms, and another division would give other shares.", "caution": "Some of these results are doubtful; see the notes after them.", "zero_of_the_shifts": "The blank only adds HfO₂ to HfO₂, which should shift nothing, yet its vacuum step lies 0.26 ± 0.05 V from that of the stack with no layer, for an unknown cause. So the zero of these shifts is unsure by about that much, and those from the blank were mostly more negative than the measured ones. This layer's mean shift is negative from the blank and positive from the stack with no layer, so the calculation doesn't show which way it moves a threshold.", "threshold_shift_of_all_cells_V": {"mean": -0.151, "standard_error": 0.07, "cells": 128, "mean_from_the_stack_with_no_layer": 0.113}, "r2SCAN": {"vacuum_step_hafnia_less_silica_eV": -1.389, "slab_gap_eV": 3.732, "highest_filled_state_shares": {"O": 0.95, "Si": 0.0, "Hf": 0.04, "Nb": 0.01, "Dy": 0.0}, "lowest_empty_state_shares": {"O": 0.32, "Si": 0.0, "Hf": 0.04, "Nb": 0.63, "Dy": 0.01}, "threshold_shift_V": 0.421, "largest_force_left_eV_per_angstrom": 0.08, "dopants": {"Dy": {"effective_coordination_number": 5.2, "oxygen_bond_angstrom": 2.265, "share_of_its_oxygens_on_Si": 0.17, "share_of_its_oxygens_on_Hf": 0.42}, "Nb": {"effective_coordination_number": 4.52, "oxygen_bond_angstrom": 1.91, "share_of_its_oxygens_on_Si": 0.07, "share_of_its_oxygens_on_Hf": 0.74}}, "Si_O_Si_bridges": 46, "oxygens_on_one_Si": 4, "O_O_bonds": 0}, "structure_from_the_learned_potentials": {"cell_angstrom": [10.5, 10.5, 30.0], "elements": "O O O Si O O Si O O Si Si Si O O Si Si O Si O Si O Si Si Si O O Si O Si O O O Si Si O O Si O O Si O O Si O O O O O O O O O O Si O Si Si O O Si O O O O O O O O Si O O O O Hf Hf O O O O O O O O Hf Hf O O Hf O O O Hf O O O O Hf Hf O O O O Hf O Hf O O O Hf O Hf Hf O O O O O Hf Hf Hf O O O Hf Hf O O Hf O Hf O O O Hf O Hf O O O O Hf O Hf O O O Nb O O Nb Nb O O O O Nb Dy O O O O O Dy O O O O Nb Nb O", "tags": "01101111001111000100001000001101110101111011110100001100111001111000101021211221222121121211111111222211122221221211122112212211122222112112221111111111111111111111111111", "positions_angstrom": [[9.99, 1.163, 5.488], [6.598, 1.258, 10.881], [1.657, 9.571, 14.342], [6.334, 0.602, 7.278], [10.132, 8.206, 9.438], [7.521, 5.381, 12.539], [8.297, 4.052, 11.964], [0.431, 9.196, 11.56], [8.33, 4.993, 7.981], [7.31, 4.896, 9.245], [10.472, 1.718, 9.382], [4.14, 8.544, 9.88], [8.333, 9.689, 10.776], [0.537, 2.785, 10.424], [10.016, 8.405, 7.869], [2.273, 7.023, 7.098], [2.165, 5.665, 6.2], [7.422, 6.746, 11.639], [5.89, 4.426, 8.564], [10.462, 2.546, 6.277], [2.137, 4.033, 8.27], [7.879, 7.685, 6.055], [3.728, 4.13, 11.951], [8.198, 4.75, 6.364], [9.816, 9.944, 7.368], [5.176, 10.099, 6.726], [4.969, 8.501, 6.948], [7.59, 0.715, 6.26], [6.16, 2.01, 12.223], [7.058, 6.294, 10.1], [8.616, 7.689, 7.492], [4.788, 2.853, 11.963], [0.789, 4.007, 11.42], [9.566, 8.643, 10.883], [2.608, 6.528, 8.623], [7.998, 3.948, 10.363], [9.007, 10.452, 6.043], [2.135, 3.744, 12.312], [3.625, 4.646, 10.392], [7.691, 0.468, 10.025], [2.49, 0.108, 12.006], [3.49, 7.952, 6.504], [4.906, 8.374, 12.073], [8.897, 7.405, 11.671], [8.928, 1.439, 9.714], [7.612, 0.199, 18.619], [8.546, 9.016, 5.291], [9.893, 4.164, 12.262], [6.987, 0.029, 8.643], [0.841, 7.789, 7.147], [8.214, 6.169, 5.521], [1.482, 3.083, 5.917], [4.036, 7.387, 11.061], [2.919, 10.14, 13.522], [6.249, 7.796, 6.21], [5.566, 3.624, 7.165], [2.4, 5.14, 9.453], [6.306, 7.638, 12.422], [0.916, 0.444, 9.682], [2.477, 4.132, 6.685], [10.492, 2.224, 7.86], [7.485, 2.874, 12.688], [5.088, 9.489, 10.87], [2.656, 9.189, 9.751], [5.661, 3.973, 19.243], [5.664, 2.043, 7.478], [4.088, 3.887, 6.537], [4.992, 8.235, 8.537], [1.638, 9.987, 10.764], [6.736, 4.058, 6.117], [1.102, 5.278, 10.438], [9.41, 3.754, 5.934], [3.554, 0.367, 22.695], [8.939, 7.645, 20.555], [2.142, 5.624, 23.18], [4.192, 2.246, 16.835], [2.302, 9.228, 21.078], [8.762, 2.126, 24.66], [8.764, 9.121, 24.661], [8.572, 1.734, 16.496], [1.027, 0.375, 22.895], [6.278, 3.876, 22.895], [0.705, 9.125, 24.707], [0.72, 5.593, 15.67], [10.058, 0.374, 24.287], [4.803, 9.282, 20.371], [7.771, 7.438, 18.942], [2.143, 9.124, 23.18], [5.145, 7.394, 18.734], [8.763, 5.626, 24.662], [9.935, 9.484, 20.415], [1.243, 5.489, 19.444], [0.018, 6.932, 19.762], [8.996, 9.573, 14.837], [2.526, 0.472, 19.122], [8.489, 3.457, 18.546], [3.732, 7.519, 20.556], [5.843, 9.427, 18.447], [8.806, 7.369, 22.702], [3.513, 9.122, 24.653], [8.806, 0.37, 22.704], [0.704, 2.125, 24.708], [0.286, 8.564, 15.268], [7.884, 5.529, 20.826], [2.508, 3.165, 17.202], [6.279, 0.377, 22.894], [3.553, 3.871, 22.697], [1.025, 3.874, 22.892], [4.806, 7.374, 24.282], [2.343, 4.421, 15.722], [7.394, 9.125, 23.188], [2.141, 2.125, 23.18], [7.0, 5.438, 17.368], [5.952, 2.124, 24.708], [0.8, 2.099, 17.13], [2.876, 4.017, 18.985], [2.196, 1.801, 21.141], [4.806, 0.373, 24.28], [10.058, 3.874, 24.286], [8.363, 0.344, 20.496], [4.703, 2.18, 20.981], [1.028, 7.374, 22.894], [6.279, 7.376, 22.896], [4.077, 4.056, 20.614], [4.806, 3.874, 24.281], [5.953, 5.624, 24.709], [2.679, 7.029, 18.879], [6.451, 5.851, 19.316], [7.186, 8.785, 16.865], [7.393, 2.125, 23.186], [3.511, 2.122, 24.65], [3.513, 5.626, 24.652], [0.706, 5.623, 24.706], [10.058, 7.373, 24.286], [10.052, 9.706, 17.117], [8.914, 3.603, 20.56], [3.555, 7.37, 22.695], [9.719, 4.172, 15.553], [9.953, 1.62, 20.195], [8.803, 3.873, 22.704], [7.393, 5.625, 23.189], [5.952, 9.126, 24.708], [1.006, 0.318, 20.397], [2.511, 5.655, 21.076], [0.589, 4.672, 17.664], [4.1, 8.97, 13.344], [8.473, 10.275, 16.464], [1.826, 7.421, 16.349], [7.35, 6.691, 15.005], [3.883, 0.589, 20.486], [9.754, 3.137, 17.073], [5.02, 5.9, 20.816], [5.145, 0.758, 18.955], [5.948, 1.013, 13.477], [3.482, 0.867, 14.422], [5.156, 1.508, 15.171], [5.703, 5.298, 14.584], [5.903, 3.208, 15.201], [4.319, 5.16, 13.012], [4.531, 6.391, 16.138], [6.246, 0.583, 16.355], [4.273, 9.201, 17.133], [6.388, 2.304, 17.985], [7.481, 9.111, 21.094], [9.738, 6.926, 16.578], [0.356, 6.894, 14.247], [0.202, 4.202, 20.447], [7.886, 6.952, 16.692], [3.556, 7.505, 17.163], [7.544, 2.124, 21.059]]}, "structure_after_r2SCAN": {"cell_angstrom": [10.5, 10.5, 30.0], "elements": "O O O Si O O Si O O Si Si Si O O Si Si O Si O Si O Si Si Si O O Si O Si O O O Si Si O O Si O O Si O O Si O O O O O O O O O O Si O Si Si O O Si O O O O O O O O Si O O O O Hf Hf O O O O O O O O Hf Hf O O Hf O O O Hf O O O O Hf Hf O O O O Hf O Hf O O O Hf O Hf Hf O O O O O Hf Hf Hf O O O Hf Hf O O Hf O Hf O O O Hf O Hf O O O O Hf O Hf O O O Nb O O Nb Nb O O O O Nb Dy O O O O O Dy O O O O Nb Nb O", "tags": "01101111001111000100001000001101110101111011110100001100111001111000101021211221222121121211111111222211122221221211122112212211122222112112221111111111111111111111111111", "positions_angstrom": [[9.99, 1.163, 5.488], [6.61, 1.29, 10.789], [1.716, 9.32, 14.314], [6.334, 0.602, 7.278], [10.136, 8.211, 9.436], [7.546, 5.328, 12.493], [8.29, 3.984, 11.92], [0.423, 9.206, 11.556], [8.33, 4.993, 7.981], [7.31, 4.896, 9.245], [10.521, 1.697, 9.377], [4.166, 8.519, 9.895], [8.308, 9.65, 10.78], [0.594, 2.776, 10.398], [10.016, 8.405, 7.869], [2.273, 7.023, 7.098], [2.165, 5.665, 6.2], [7.473, 6.716, 11.633], [5.89, 4.426, 8.564], [10.462, 2.546, 6.277], [2.137, 4.033, 8.27], [7.879, 7.685, 6.055], [3.724, 4.108, 11.938], [8.198, 4.75, 6.364], [9.816, 9.944, 7.368], [5.176, 10.099, 6.726], [4.969, 8.501, 6.948], [7.59, 0.715, 6.26], [6.117, 1.954, 12.151], [7.089, 6.289, 10.096], [8.616, 7.689, 7.492], [4.747, 2.798, 11.924], [0.793, 3.993, 11.41], [9.568, 8.632, 10.883], [2.608, 6.528, 8.623], [7.995, 3.904, 10.324], [9.007, 10.452, 6.043], [2.129, 3.752, 12.324], [3.607, 4.63, 10.384], [7.718, 0.445, 10.01], [2.52, 0.027, 12.044], [3.49, 7.952, 6.504], [4.964, 8.307, 12.067], [8.95, 7.366, 11.668], [8.993, 1.38, 9.745], [7.814, -0.276, 18.508], [8.546, 9.016, 5.291], [9.879, 4.072, 12.233], [6.987, 0.029, 8.643], [0.841, 7.789, 7.147], [8.214, 6.169, 5.521], [1.482, 3.083, 5.917], [4.104, 7.33, 11.041], [2.953, 9.988, 13.536], [6.249, 7.796, 6.21], [5.566, 3.624, 7.165], [2.387, 5.139, 9.45], [6.377, 7.609, 12.422], [0.992, 0.441, 9.683], [2.477, 4.132, 6.685], [10.492, 2.224, 7.86], [7.415, 2.852, 12.66], [5.114, 9.455, 10.889], [2.674, 9.142, 9.777], [5.878, 3.44, 19.15], [5.664, 2.043, 7.478], [4.088, 3.887, 6.537], [4.992, 8.235, 8.537], [1.664, 9.958, 10.778], [6.736, 4.058, 6.117], [1.087, 5.275, 10.436], [9.41, 3.754, 5.934], [3.751, -0.19, 22.581], [9.142, 7.09, 20.45], [2.338, 5.066, 23.066], [4.443, 1.828, 16.829], [2.491, 8.657, 20.97], [8.959, 1.568, 24.545], [8.961, 8.564, 24.546], [8.792, 1.288, 16.394], [1.223, -0.183, 22.78], [6.474, 3.318, 22.781], [0.901, 8.567, 24.592], [0.946, 5.167, 15.517], [10.255, -0.184, 24.173], [5.0, 8.749, 20.323], [7.992, 6.896, 18.823], [2.339, 8.566, 23.066], [5.354, 6.869, 18.669], [8.96, 5.068, 24.548], [10.129, 8.925, 20.315], [1.455, 4.951, 19.331], [0.23, 6.387, 19.684], [9.138, 9.119, 14.723], [2.739, -0.126, 19.003], [8.717, 2.986, 18.444], [3.931, 6.976, 20.454], [6.066, 8.873, 18.43], [9.002, 6.811, 22.588], [3.709, 8.564, 24.539], [9.003, -0.188, 22.59], [0.901, 1.567, 24.594], [0.444, 8.144, 15.18], [8.094, 4.989, 20.716], [2.711, 2.726, 17.054], [6.475, -0.181, 22.78], [3.75, 3.314, 22.582], [1.222, 3.316, 22.778], [5.002, 6.816, 24.167], [2.581, 3.992, 15.586], [7.591, 8.568, 23.073], [2.337, 1.568, 23.065], [7.22, 4.954, 17.242], [6.149, 1.567, 24.594], [1.001, 1.651, 17.027], [3.089, 3.507, 18.865], [2.391, 1.222, 21.018], [5.002, -0.184, 24.166], [10.255, 3.316, 24.172], [8.572, -0.197, 20.388], [4.895, 1.644, 20.87], [1.224, 6.816, 22.78], [6.476, 6.818, 22.782], [4.283, 3.529, 20.498], [5.002, 3.316, 24.167], [6.149, 5.066, 24.595], [2.884, 6.502, 18.765], [6.657, 5.307, 19.205], [7.377, 8.329, 16.817], [7.589, 1.568, 23.072], [3.708, 1.565, 24.536], [3.71, 5.068, 24.537], [0.902, 5.065, 24.592], [10.255, 6.816, 24.172], [10.196, 9.234, 17.004], [9.141, 3.052, 20.446], [3.752, 6.812, 22.581], [9.944, 3.735, 15.42], [10.16, 1.069, 20.083], [9.0, 3.315, 22.59], [7.59, 5.067, 23.074], [6.149, 8.569, 24.594], [1.204, -0.25, 20.258], [2.721, 5.11, 20.965], [0.833, 4.226, 17.517], [4.152, 8.851, 13.351], [8.616, 9.832, 16.339], [2.023, 7.015, 16.233], [7.497, 6.356, 14.948], [4.076, 0.052, 20.38], [9.964, 2.696, 16.937], [5.232, 5.358, 20.717], [5.361, 0.208, 18.867], [5.914, 0.842, 13.294], [3.517, 0.681, 14.478], [5.302, 1.188, 15.097], [5.873, 4.962, 14.464], [6.011, 2.885, 15.108], [4.376, 5.113, 12.981], [4.713, 5.923, 16.08], [6.485, 0.203, 16.138], [4.529, 8.718, 17.089], [6.617, 1.762, 17.922], [7.669, 8.568, 20.96], [9.948, 6.462, 16.44], [0.589, 6.497, 14.12], [0.431, 3.638, 20.314], [8.097, 6.496, 16.625], [3.737, 7.052, 17.073], [7.748, 1.578, 20.942]]}, "notes_on_the_results": {"known_limit": "Where our DFT code holds a lanthanide's 4f shell in the core, it uses pslibrary's PAW files with an added f projector. That projector was set by agreement with VASP, so a repeat in VASP isn't wholly independent. "}, "run_times": ["melt and quench of 2 cells with the learned potential PET-MAD, 64 runs (170 atoms): 2,602 to 6,623 s each on 4 vCPUs (AMD EPYC, Intel Xeon).", "r²SCAN relaxation in our DFT code, 128 runs (170 atoms): 112 to 731 s each on 16 vCPUs (AMD EPYC, Intel Xeon).", "HSE06 single point in our DFT code, 4 runs (170 atoms): 587 to 910 s each on 16 vCPUs (AMD EPYC, Intel Xeon)."]}